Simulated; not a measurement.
{"formula": "WRh5Ga4", "space_group": "P4/mmm", "property": "Bader charges", "method": {"name": "r²SCAN, with Bader's analysis of the density", "program": "our DFT code", "known_error": "In our tests on over 100 crystals, our DFT code's and VASP's mean charges of an element differed by 0.01 e in the median, and by about 0.3 e at most, in perchlorates, where our DFT code's match a calculation with all the electrons."}, "notes": ["A Bader charge is not an oxidation state: in a salt it's usually smaller, and in an alloy it also counts how the atoms share the space.", "Our own script averages the atoms' charges, and gives any maximum of the density on a bond between two like atoms of a non-metal or metalloid to those atoms.", "Electrons between the atoms, as in an electride, count as an atom's unless the density has a maximum there.", "The values leave out spin–orbit coupling."], "structure": {"cell": {"a": 2.882, "c": 16.528}, "sites": [["W", "1a", 0, 0, 0], ["Rh", "1d", 0.5, 0.5, 0.5], ["Rh", "2h", 0.5, 0.5, 0.1116], ["Rh", "2h", 0.5, 0.5, 0.3057], ["Ga", "2g", 0, 0, 0.2091], ["Ga", "2g", 0, 0, 0.4031]], "relaxed_in": "r²SCAN", "starting_structure": "a calculated one from the Alexandria database"}, "values": {"mean_charges_e": {"W": 0.8, "Rh": -0.68, "Ga": 0.65}, "mean_basin_volumes_Å3": {"W": 14.4, "Rh": 16.0, "Ga": 10.7}}, "ground_state": {"method": "r²SCAN", "program": "our DFT code", "energy_above_hull_meV_per_atom": 29, "magnetic_order": "none"}, "run_times": {"this_property": ["Our DFT code, r²SCAN single point with Bader charges (10 atoms, 676 k-points): 31 s on 4 vCPUs (AMD EPYC)."]}}